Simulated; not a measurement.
{"formula": "BaTa2O3(AsO4)2", "space_group": "R-3m", "property": "effective masses", "method": {"name": "r²SCAN without spin–orbit coupling or phonons, as the bare bands' conductivity masses, averaged over each edge's carriers at 300 K", "program": "The DFT code and BoltzTraP2 26.3.1", "known_error": "We have no test on bands as narrow as its holes', whose masses depend strongly on the functional, and whose real carriers often hop as small polarons, while in our tests the electrons' masses of 12 semiconductors were 8% off HSE06's."}, "notes": ["A carrier's mass is the harmonic mean over directions.", "The distance to the next band is the least at one k-point, among the states within 0.1 eV of the edge.", "Spin–orbit coupling on its heavy atoms can change the masses markedly.", "Values are capped at 50 mₑ. A heavier mass is only rough, and the interpolation's noise can make it far too light.", "The remaining notes are on the crystal's structure and ground state.", "In a wide-gap oxide of Ti, V, Nb, Ta, Mo or W, the gap in r²SCAN is typically 0 to 15% below the measured edge of absorption, by our tests."], "caution": "The crystal's structure or ground state is in some doubt; see the notes after the results.", "structure": {"cell": {"a": 5.456, "c": 28.942}, "sites": [["Ba", "3a", 0, 0, 0], ["Ta", "6c", 0, 0, 0.1305], ["As", "6c", 0, 0, 0.398], ["O", "6c", 0, 0, 0.341], ["O", "9d", 0.5, 0, 0.5], ["O", "18h", 0.1648, 0.8352, 0.0845]], "relaxed_in": "r²SCAN", "starting_structure": "a calculated one, made by putting other elements into a structure from the Materials Project or the Crystallography Open Database and relaxing it with the learned potential PET-OMat"}, "values": {"electron_mass_mₑ": 0.77, "electron_masses_by_direction_mₑ": {"in the ab plane": 0.51, "along c": "over 50"}, "electron_density_of_states_mass_mₑ": 1.7, "effective_density_of_conduction_states_at_300_K_per_cm3": 5.3e+19, "conduction_bottom_at": "Γ", "distance_to_the_next_conduction_band_eV": 0.32, "hole_mass_mₑ": 3.5, "hole_masses_by_direction_mₑ": {"in the ab plane": 3.7, "along c": 3.1}, "hole_density_of_states_mass_mₑ": 9.7, "effective_density_of_valence_states_at_300_K_per_cm3": 7.5e+20, "valence_top_at": "Γ", "distance_to_the_next_valence_band_eV": 0.0}, "ground_state": {"method": "r²SCAN", "program": "dft", "energy_above_hull_meV_per_atom": 13, "magnetic_order": "none"}, "notes_on_the_results": {"notes": ["Electrons, whose edge lies at Γ: 0.51 mₑ in the ab plane and 13000 along c, with a harmonic mean of 0.77. Their density-of-states mass, with all bands and valleys, is 1.65 mₑ. At the edge's own wavevector, the next band lies 0.39 eV higher. Among the states within 0.1 eV of the edge, that vertical distance falls to about 0.32 eV.", "Two bands meet at the valence top.", "The remaining notes are on the crystal's structure and ground state.", "The crystal lies 13 meV per atom above another structure of this formula, one from our own calculations in space group R-3c."]}, "run_times": {"this_property": ["r²SCAN single point with band energies (16 atoms, 49 k-points, bands at 35 k-points): 9 s on 4 vCPUs (AMD EPYC).", "r²SCAN single point with band energies, 4 runs (16 atoms, 49 k-points): from 16 s (bands at 206 k-points) to 25 s (bands at 320 k-points) on 16 vCPUs (AMD EPYC), summing to 79 s.", "BoltzTraP2, band interpolation and Boltzmann transport (16 atoms, 9 bands, 439 irreducible k-points): 6 s on 4 vCPUs (AMD EPYC).", "Together these used 22 vCPU-minutes."]}}